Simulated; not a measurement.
{"formula": "Ti11Ir4Zn9", "space_group": "Cmmm", "property": "plasma frequency and Fermi velocity", "method": {"name": "r²SCAN", "program": "The DFT code and BoltzTraP2 26.3.1", "known_error": "In our tests on 28 metals, its plasma frequencies missed the measured ones by 13% in the median and were mostly too high, most of all in the magnets Fe and FeSn, at 1.7 and 2.6 times the measured."}, "notes": ["BoltzTraP2 interpolated the bands from 702 irreducible k-points. The sums over the Fermi surface are at 300 K, without spin–orbit coupling. The plasma frequency is Drude's, unscreened. All electrons are taken to have one mean free path λ, which isn't calculated. Correlations that make electrons heavier are left out.", "These are the figures of the magnetic order that is given, and can change much with that order.", "The remaining notes are on the crystal's structure and ground state.", "r²SCAN can give a metal moments that are too large, or that the real one lacks, and can choose the wrong order."], "structure": {"cell": {"a": 12.93, "b": 19.501, "c": 2.972}, "sites": [["Ti", "2a", 0, 0, 0], ["Ti", "4g", 0.2947, 0, 0], ["Ti", "4i", 0, 0.158, 0], ["Ti", "4i", 0, 0.3653, 0], ["Ti", "8p", 0.2307, 0.1757, 0], ["Ir", "8q", 0.1569, 0.3967, 0.5], ["Zn", "2c", 0.5, 0, 0.5], ["Zn", "8q", 0.1029, 0.2613, 0.5], ["Zn", "8q", 0.1391, 0.071, 0.5]], "relaxed_in": "r²SCAN", "starting_structure": "a calculated one from the Alexandria database"}, "values": {"plasma_frequency_eV": 1.88, "rms_fermi_velocity_1e5_m_per_s": 2.21, "resistivity_times_mean_free_path_1e-16_ohm_m2": 33.7, "lowest_plasma_frequency_eV": 1.26, "highest_plasma_frequency_eV": 2.36, "resistivity_times_mean_free_path_along_best_axis_1e-16_ohm_m2": 23.0, "resistivity_times_mean_free_path_along_worst_axis_1e-16_ohm_m2": 63.7, "spin_polarisation_of_current_percent": -2}, "ground_state": {"method": "r²SCAN", "program": "dft", "energy_above_hull_meV_per_atom": 45, "magnetic_order": "ferromagnetic"}, "notes_on_the_results": {"notes": ["The plasma frequency is 2.36 eV along c, 1.86 along a and 1.26 along b, with a root mean square of 1.88.", "The resistivity times λ is 23.0 × 10⁻¹⁶ Ω m² along c, 33.7 along a and 63.7 along b, with a harmonic mean of 33.7.", "The mean plasma frequency is 1.32 eV for the majority spin and 1.34 eV for the minority spin, which add in squares. In these sums the two spins have 0.21 and 0.22 states per eV and atom, with root-mean-square velocities of 2.20 and 2.22 × 10⁵ m/s. With one relaxation time, the current's spin polarisation is 2%, in favour of the minority spin."]}, "run_times": {"this_property": ["r²SCAN single point with band energies, 8 runs (24 atoms, 384 k-points, spin-polarised): from 2.1 min (bands at 42 k-points) to 5.5 min (bands at 320 k-points) on 16 vCPUs (Intel Xeon), summing to 33 min.", "BoltzTraP2, band interpolation and Boltzmann transport, 4 runs (24 atoms, 23 bands): from 6 s (42 irreducible k-points) to 8 s (702 irreducible k-points) on 4 vCPUs (Intel Xeon), summing to 28 s.", "Together these used 8.7 vCPU-hours."]}}